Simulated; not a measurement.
{"formula": "Cu3Mn2F12·12H2O", "space_group": "P-1", "property": "band gap", "method": {"name": "HSE06, without phonons or spin–orbit coupling", "program": "dft", "known_error": "In our tests on 44 magnetic insulators of 3d metals, HSE06 missed the measured gap, mostly an edge of absorption, by 0.7 eV on average, and was usually too wide."}, "notes": ["The least direct gap is taken within one spin.", "Excitations within a partly filled d shell can absorb light far below this gap.", "Coordinates of k are in the reciprocal axes of the conventional cell.", "The remaining notes are on the crystal's structure and ground state.", "r²SCAN+U can choose the wrong magnetic order, or give one to a crystal that really has none."], "caution": "The crystal's structure or ground state is in some doubt; see the notes after the results.", "values": {"band_gap_eV": 3.7, "gap_type": "indirect", "valence_top_at": "Γ", "conduction_bottom_at": "zone-boundary point k = (0.5, 0.5, 0)", "least_direct_gap_eV": 3.73, "least_direct_gap_at": "zone-boundary point k = (0.5, 0, 0)", "sizes_of_the_largest_moments_within_atomic_spheres_μB": {"Mn": 3.29, "Cu": 0.8}}, "structure": {"cell": {"a": 7.455, "b": 7.535, "c": 8.091, "alpha": 89.66, "beta": 88.44, "gamma": 86.76}, "sites": [["Cu", "1a", 0, 0, 0], ["Cu", "1e", 0.5, 0.5, 0], ["Cu", "1f", 0.5, 0, 0.5], ["Mn", "1d", 0.5, 0, 0], ["Mn", "1g", 0, 0.5, 0.5], ["O", "2i", 0.0341, 0.2321, 0.1033], ["O", "2i", 0.0749, 0.0995, 0.7856], ["O", "2i", 0.2481, 0.966, 0.4496], ["O", "2i", 0.2561, 0.5142, 0.9071], ["O", "2i", 0.425, 0.5964, 0.2144], ["O", "2i", 0.4815, 0.2431, 0.4144], ["H", "2i", 0.0168, 0.2153, 0.7585], ["H", "2i", 0.022, 0.2261, 0.2272], ["H", "2i", 0.1571, 0.2657, 0.0802], ["H", "2i", 0.2067, 0.1098, 0.7755], ["H", "2i", 0.1649, 0.0712, 0.4392], ["H", "2i", 0.1801, 0.8796, 0.5126], ["H", "2i", 0.1677, 0.6118, 0.9316], ["H", "2i", 0.2573, 0.499, 0.7868], ["H", "2i", 0.2957, 0.6013, 0.2433], ["H", "2i", 0.3968, 0.3269, 0.4724], ["H", "2i", 0.4506, 0.2452, 0.2968], ["H", "2i", 0.4687, 0.7168, 0.2278], ["F", "2i", 0.0039, 0.235, 0.4128], ["F", "2i", 0.0873, 0.582, 0.2941], ["F", "2i", 0.2305, 0.4553, 0.5755], ["F", "2i", 0.2834, 0.902, 0.0274], ["F", "2i", 0.4029, 0.2217, 0.1009], ["F", "2i", 0.4218, 0.1033, 0.7707]], "relaxed_in": "r²SCAN+U (U = 1.7 eV on Mn)", "starting_structure": "a measured one from the Crystallography Open Database"}, "ground_state": {"method": "r²SCAN+U", "program": "dft", "energy_above_hull_meV_per_atom": 0, "band_gap_eV": 1.42, "magnetic_order": "ferrimagnetic", "kind_of_order_is_decided_in_this_method": false}, "notes_on_the_results": {"notes": ["Both edges belong to the majority spin.", "The remaining notes are on the crystal's structure and ground state.", "The magnetic order is undecided, since the lowest states are too close to rank with confidence.", "The gap depends on the order: in r²SCAN+U and on the same k-points, another state, with opposed spins and no net moment, has a gap that is 0.10 eV wider."]}, "run_times": {"this_property": ["HSE06 single point with band energies (53 atoms, 16 k-points, bands at 1 k-point, spin-polarised): 1.9 min on 16 vCPUs (AMD EPYC)."]}}